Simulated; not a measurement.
{"stack_from_the_bottom_up": "Ru(0001) | 3 atomic planes of N-terminated TiN(111) | RuAl(110)", "subject": "The electrical resistance and the adhesion of a thin crystalline layer between two conductors, as at the floor of a via in a chip's wiring.", "series": ["Ru(0001) | 3 atomic planes of N-terminated TiN(111) | another conductor (what changes is that conductor, and with it the match of the lattices)", "Films of N-terminated TiN(111) between Ru(0001) and RuAl(110) (what changes is the film's thickness)"], "method": {"structure": "Plane-wave PAW r²SCAN in our DFT code, at 0 K, with a smooth cutoff centred on 510 eV and no spin–orbit coupling. The slab has 150 atoms and 76 Å², with vacuum beyond it and a dipole correction. Its crystals share one plane lattice, at which each bulk was relaxed along the normal. Each lead's outer planes keep that bulk's spacing, and the upper ones move as one block. The rest was relaxed with 10 k-points in the plane and 0.2 eV of Gaussian smearing, without spin.", "search": "The learned potentials PET-MAD-XS and PET-MAD proposed forms, in 360 relaxations and short anneals. Those varied each crystal's translation and twin, and the number of each lead's atoms at its face (by whole formula units), which come from or go to its bulk. 2 of 2 independent searches ended within 0.01 J/m² of PET-MAD's lowest. r²SCAN relaxed 6 forms, and the lowest that kept both leads' crystals whole is given. The faces, their terminations and orientation, and the repeat were chosen, and not searched. The interfaces were kept sharp, so mixing and reaction weren't tried.", "resistance": "Landauer transmission at zero bias between two semi-infinite perfect crystals, from plane-wave PAW DFT in our DFT code, in r²SCAN, PBEsol and LAK (the meta-GGA of Lebeda, Aschebrock and Kümmel), all on one structure. The junction's potential comes from a slab of 270 atoms, with about 15 Å or more of each crystal, k-points that span 38 Å or more, a Gaussian smearing of 0.1 eV and no search for lower electronic states. Each crystal's potential comes from a bulk run of its own. The plane waves fade out smoothly around 510 eV in r²SCAN, 480 eV in PBEsol and 570 eV in LAK. The conductance per area, G, is averaged over the electrons' energies at 300 K, with the atoms at rest, and is summed over 74 inequivalent k-points in r²SCAN, on a fixed mesh of 18×8. With G₁ and G₂ the perfect crystals' ballistic conductances, the specific resistance is 1/G − (1/G₁ + 1/G₂)/2, a formula that takes the arriving electrons' directions to be randomised. 1 fΩ m² is 10⁻¹⁵ Ω m².", "adhesion": "The work of adhesion parts two materials. A bare lead is left with a perfect, pure face, for which any atoms come from or go to its bulk, and a film stays on its other side. Each half keeps the stack's plane lattice, and was shaken and relaxed by r²SCAN, with no search for reconstructions. The energies are single points with 22 k-points and 0.15 eV of smearing, extrapolated to none, each with a search for lower electronic states, which tries other magnetic orders in r²SCAN only. PBEsol and RPBE use r²SCAN's structures, scaled evenly to their own mean volume of the two leads."}, "checks_and_errors": {"resistance": "This method missed its lab check. On sharp joins of 27 pairs of elemental metals, the main method differed from the resistances measured in cold, mostly sputtered multilayers by a factor of 1.8 on average, with 16 too high, and several off by over threefold. A magnet counted by a quarter of the sum of its two spins' resistances. Without the 4 pairs that mix most in those samples the mean factor was 1.6. Where two pairs' measurements differ by over 75%, it ordered them rightly 83% of the time. Through a layer of h-BN it was many orders of magnitude under the one measurement, whose transferred sheet may not have been in clean contact. We found no usable measurement for a conducting liner, a residue or a compound's join. As a second code, SIESTA with TBtrans repeated 88 of our smaller junctions in PBEsol, on the same structures and by the same formula. Of those, 53 had a liner or residue, and 81 were drawn at random. It gave no result on 2 more. It hadn't finished 2 more. Our DFT code's whole resistance differed from SIESTA's by a median 1.9%, and by at most 17%.", "adhesion": "Works of adhesion missed our lab check, on 12 similar pairs, nearly all with Cu. Clean cells at 0 K differed from the measurements, most of which were made hot, by 99% of their size on average (10 too high).", "our_tests_of_these_stacks": "In 12 stacks, longer leads with refined k-points moved the resistance by under 4%, but by 9% through graphene. In eight, denser k-points moved the work by under 1%. Relaxing 4 Å more of each lead moved the work by up to 3%, and the resistance by up to 4% in six joins and by 5, 9 and 21% through three crystalline films. In 11 such stacks drawn at random, a search of twice the effort from another seed found a form over 0.01 J/m² lower once, by 0.08 J/m². The match matters more: Mo(001) | TiN(001) | Mo(001) had about three times the resistance and twice the adhesion with Mo[100] along TiN[110], atom for atom, as with their cube axes aligned, at 8:9 cells. ", "limits": "The film has no vacancies or grain boundaries, and its atoms are at rest, so it lacks a real film's own resistivity, and its resistance needn't rise with its thickness. A real liner is often amorphous, off its formula or oxidised. A small repeat has no widely spaced misfit dislocations, and fixes the crystals' orientation and strain."}, "layers_in_r²SCAN": {"lower Ru": {"crystal": "hcp", "surface_cells": 12, "principal_strains_in_the_plane_percent": [2.4, -2.2], "strain_along_the_normal_percent": 0.0}, "TiN": {"crystal": "rock salt", "surface_cells": 10, "principal_strains_in_the_plane_percent": [2.1, -3.8], "height_from_its_lowest_atom_to_its_highest_A": 2.91, "mean_and_largest_distance_of_an_atom_from_its_crystal's_site_A": [0.22, 0.5], "least_angle_between_its_closest_rows_of_metal_atoms_and_those_of_the_crystal_below_deg": 27}, "upper RuAl": {"crystal": "CsCl type", "surface_cells": 6, "principal_strains_in_the_plane_percent": [2.4, -1.5], "strain_along_the_normal_percent": -0.2, "least_angle_between_its_closest_rows_of_metal_atoms_and_those_of_the_crystal_below_deg": 21}, "atoms_added_to_the_lower_and_the_upper_lead's_perfect_face": [0, 0]}, "resistance": {"by_method": {"r²SCAN": {"specific_resistance_fOhm_m2": 3.37, "conductance_per_fOhm_m2": 0.2476, "perfect_crystal's_ballistic_conductance_per_fOhm_m2": {"lower Ru": 1.68, "upper RuAl": 1.36}, "percent_of_channels_reflected": {"lower Ru": 85.2, "upper RuAl": 81.7}, "percent_that_must_reflect_for_want_of_a_channel_at_the_same_wavevector_of_this_cell": {"lower Ru": 24.0, "upper RuAl": 5.0}, "change_in_the_resistance_on_every_other_k_point_percent": 0.7}, "PBEsol": {"specific_resistance_fOhm_m2": 2.85, "conductance_per_fOhm_m2": 0.2843, "perfect_crystal's_ballistic_conductance_per_fOhm_m2": {"lower Ru": 1.67, "upper RuAl": 1.36}, "percent_of_channels_reflected": {"lower Ru": 82.9, "upper RuAl": 79.1}, "percent_that_must_reflect_for_want_of_a_channel_at_the_same_wavevector_of_this_cell": {"lower Ru": 23.0, "upper RuAl": 6.0}, "change_in_the_resistance_on_every_other_k_point_percent": 0.5}, "LAK": {"specific_resistance_fOhm_m2": 3.87, "conductance_per_fOhm_m2": 0.2204, "perfect_crystal's_ballistic_conductance_per_fOhm_m2": {"lower Ru": 1.69, "upper RuAl": 1.35}, "percent_of_channels_reflected": {"lower Ru": 86.9, "upper RuAl": 83.6}, "percent_that_must_reflect_for_want_of_a_channel_at_the_same_wavevector_of_this_cell": {"lower Ru": 24.0, "upper RuAl": 5.0}, "change_in_the_resistance_on_every_other_k_point_percent": 0.9}}, "range_across_methods_as_percent_of_their_mean": 30.3, "what_it_adds_to_a_via_of_10_by_10_nm_in_r²SCAN_ohm": 33.7}, "adhesion": {"lower Ru | TiN": {"work_of_adhesion_J_m2": {"r²SCAN": 3.77, "PBEsol": 4.23, "RPBE": 2.81}, "work_functions_of_the_parted_faces_in_r²SCAN_eV": {"lower half": 4.97, "upper half": 7.21}}, "TiN | upper RuAl": {"work_of_adhesion_J_m2": {"r²SCAN": 3.43, "PBEsol": 3.74, "RPBE": 2.47}, "work_functions_of_the_parted_faces_in_r²SCAN_eV": {"lower half": 7.1, "upper half": 4.77}}}, "other_low_forms": [{"r²SCAN_energy_over_the_given_form_J_m2": 0.015, "atoms_added_to_the_lower_and_the_upper_lead's_perfect_face": [0, -2], "r²SCAN_specific_resistance_fOhm_m2": 4.96, "spin": "Unlike the given form's, its transmission has moments of up to 0.3 μB."}], "with_copper_for_comparison": {"Cu(111) | 3 atomic planes of N-terminated TiN(111) | Cu(111)": {"specific_resistance_fOhm_m2": {"r²SCAN": 2.14, "PBEsol": 1.83, "LAK": 2.37}, "work_of_adhesion_J_m2": {"r²SCAN": 3.61, "PBEsol": 3.61, "RPBE": 2.35}}}, "bonds_and_charges_in_r²SCAN": {"lower Ru | TiN": {"spacing_of_the_two_first_layers_A": 1.64, "their_ranges_of_heights_A": [0.31, 0.63], "pairs_of_the_two_materials": {"Ru-N": {"shortest_A": 1.94, "within_2.59_A": {"per_nm2": 27.6, "mean_A": 2.09}}, "Ru-Ti": {"shortest_A": 2.73, "within_3.48_A": {"per_nm2": 26.3, "mean_A": 3.15}}}, "atoms_at_the_interface": {"lower Ru": {"Ru": {"atoms": 12, "mean_bader_charge_e": 0.36, "mean_hirshfeld_moment_muB": 0.0}}, "TiN": {"N": {"atoms": 10, "mean_bader_charge_e": -1.39, "mean_hirshfeld_moment_muB": 0.0}}}}, "TiN | upper RuAl": {"spacing_of_the_two_first_layers_A": 1.61, "their_ranges_of_heights_A": [0.52, 0.33], "pairs_of_the_two_materials": {"N-Al": {"shortest_A": 1.88, "within_2.3_A": {"per_nm2": 10.5, "mean_A": 1.97}}, "N-Ru": {"shortest_A": 1.95, "within_2.59_A": {"per_nm2": 15.8, "mean_A": 2.17}}, "Ti-Al": {"shortest_A": 2.87, "within_3.19_A": {"per_nm2": 7.9, "mean_A": 3.0}}, "Ti-Ru": {"shortest_A": 2.65, "within_3.48_A": {"per_nm2": 14.4, "mean_A": 2.98}}}, "atoms_at_the_interface": {"TiN": {"N": {"atoms": 10, "mean_bader_charge_e": -1.65, "mean_hirshfeld_moment_muB": 0.0}}, "upper RuAl": {"Ru": {"atoms": 6, "mean_bader_charge_e": -0.99, "mean_hirshfeld_moment_muB": 0.02}, "Al": {"atoms": 6, "mean_bader_charge_e": 2.24, "mean_hirshfeld_moment_muB": 0.0}}}}, "the leads' deeper relaxed planes": {"lower Ru": {"Ru": {"atoms": 24, "mean_bader_charge_e": 0.0, "mean_hirshfeld_moment_muB": 0.0}}, "upper RuAl": {"Ru": {"atoms": 12, "mean_bader_charge_e": -2.21, "mean_hirshfeld_moment_muB": 0.0}, "Al": {"atoms": 12, "mean_bader_charge_e": 2.11, "mean_hirshfeld_moment_muB": 0.0}}}, "net_bader_charge_e_per_nm2": {"lower Ru": 5.7, "TiN": -14.2, "upper RuAl": 8.5}}, "notes": ["r²SCAN found moments of up to 0.5 μB in the stack, 0.5 μB in the upper half of cut 1 and 0.5 μB in the upper half of cut 2, counting the slab's far faces. The other methods' single points lost them, so those moments may be an artefact of r²SCAN."], "structure": {"about": "The relaxed slab. Its first 24 atoms and its next 24 are perfect crystal, which the lower and the upper lead continue.", "cell_A": [[5.2905, 0.0, 0.0], [0.0, 14.3912, 0.0], [0.0, 0.0, 36.0]], "atoms_A": [["Ru", 0.0, 0.008, 8.63], ["Ru", 3.968, 2.407, 8.63], ["Ru", 2.645, 4.805, 8.63], ["Ru", 1.323, 7.204, 8.63], ["Ru", 0.0, 9.602, 8.63], ["Ru", 3.968, 12.001, 8.63], ["Ru", 2.645, 0.008, 8.63], ["Ru", 1.323, 2.407, 8.63], ["Ru", 0.0, 4.805, 8.63], ["Ru", 3.968, 7.204, 8.63], ["Ru", 2.645, 9.602, 8.63], ["Ru", 1.323, 12.001, 8.63], ["Ru", 1.323, 13.584, 6.5], ["Ru", 0.0, 1.591, 6.5], ["Ru", 3.968, 3.989, 6.5], ["Ru", 2.645, 6.388, 6.5], ["Ru", 1.323, 8.786, 6.5], ["Ru", 0.0, 11.185, 6.5], ["Ru", 3.968, 13.584, 6.5], ["Ru", 2.645, 1.591, 6.5], ["Ru", 1.323, 3.989, 6.5], ["Ru", 0.0, 6.388, 6.5], ["Ru", 3.968, 8.786, 6.5], ["Ru", 2.645, 11.185, 6.5], ["Ru", 5.107, 5.55, 26.883], ["Ru", 1.58, 7.948, 26.883], ["Ru", 3.344, 10.347, 26.883], ["Ru", 5.107, 12.745, 26.883], ["Ru", 1.58, 0.753, 26.883], ["Ru", 3.344, 3.151, 26.883], ["Al", 4.226, 7.948, 26.883], ["Al", 0.699, 10.347, 26.883], ["Al", 2.462, 12.745, 26.883], ["Al", 4.226, 0.753, 26.883], ["Al", 0.699, 3.151, 26.883], ["Al", 2.462, 5.55, 26.883], ["Ru", 3.344, 6.749, 28.988], ["Ru", 5.107, 9.148, 28.988], ["Ru", 1.58, 11.546, 28.988], ["Ru", 3.344, 13.945, 28.988], ["Ru", 5.107, 1.952, 28.988], ["Ru", 1.58, 4.35, 28.988], ["Al", 2.462, 9.148, 28.988], ["Al", 4.226, 11.546, 28.988], ["Al", 0.699, 13.945, 28.988], ["Al", 2.462, 1.952, 28.988], ["Al", 4.226, 4.35, 28.988], ["Al", 0.699, 6.749, 28.988], ["Ru", 1.314, 13.543, 14.865], ["Ru", 5.266, 1.501, 15.009], ["Ru", 3.963, 3.944, 14.964], ["Ru", 2.687, 6.369, 15.125], ["Ru", 1.294, 8.903, 14.967], ["Ru", 5.27, 11.167, 14.969], ["Ru", 3.967, 13.589, 15.035], ["Ru", 2.671, 1.504, 15.002], ["Ru", 1.339, 3.934, 15.119], ["Ru", 5.238, 6.426, 15.172], ["Ru", 3.948, 8.813, 14.929], ["Ru", 2.597, 11.179, 15.014], ["Ru", 5.265, 0.0, 12.873], ["Ru", 3.978, 2.374, 12.908], ["Ru", 2.608, 4.805, 12.958], ["Ru", 1.318, 7.195, 12.912], ["Ru", 5.271, 9.616, 12.863], ["Ru", 3.95, 11.998, 12.824], ["Ru", 2.66, 0.018, 12.868], ["Ru", 1.326, 2.395, 12.877], ["Ru", 0.027, 4.826, 12.968], ["Ru", 3.962, 7.149, 12.978], ["Ru", 2.619, 9.619, 12.878], ["Ru", 1.318, 11.951, 12.859], ["Ru", 1.319, 13.58, 10.711], ["Ru", 0.001, 1.594, 10.762], ["Ru", 3.966, 4.008, 10.767], ["Ru", 2.647, 6.381, 10.792], ["Ru", 1.313, 8.776, 10.761], ["Ru", 5.281, 11.182, 10.738], ["Ru", 3.962, 13.586, 10.746], ["Ru", 2.642, 1.6, 10.757], ["Ru", 1.319, 3.991, 10.752], ["Ru", 5.281, 6.387, 10.79], ["Ru", 3.958, 8.762, 10.724], ["Ru", 2.64, 11.176, 10.738], ["N", 3.969, 11.983, 16.34], ["N", 1.23, 13.392, 16.798], ["N", 4.014, 0.608, 16.53], ["N", 1.345, 2.098, 16.46], ["N", 3.941, 3.402, 16.877], ["N", 1.446, 4.784, 16.931], ["N", 3.951, 6.301, 16.841], ["N", 1.38, 7.429, 16.3], ["N", 3.951, 8.948, 16.897], ["N", 1.243, 10.526, 16.52], ["Ti", 4.761, 10.488, 17.704], ["Ti", 2.023, 11.954, 17.912], ["Ti", 4.869, 13.488, 17.869], ["Ti", 2.222, 0.411, 17.652], ["Ti", 4.865, 1.984, 17.819], ["Ti", 2.278, 3.296, 17.904], ["Ti", 4.954, 4.857, 17.686], ["Ti", 2.246, 6.124, 18.074], ["Ti", 4.641, 7.681, 18.283], ["Ti", 2.109, 9.005, 17.574], ["N", 0.322, 11.973, 18.962], ["N", 3.063, 13.4, 18.693], ["N", 0.529, 0.486, 18.931], ["N", 3.232, 1.844, 19.029], ["N", 0.474, 3.27, 19.06], ["N", 3.229, 4.85, 19.209], ["N", 0.489, 6.158, 18.976], ["N", 2.801, 7.823, 18.999], ["N", 0.495, 9.173, 18.799], ["N", 3.033, 10.573, 19.046], ["Ru", 5.056, 1.9, 20.459], ["Ru", 1.503, 4.401, 20.417], ["Ru", 3.258, 6.676, 20.623], ["Ru", 5.19, 9.164, 20.686], ["Ru", 1.643, 11.519, 20.594], ["Ru", 3.36, 13.972, 20.53], ["Al", 4.224, 4.294, 20.709], ["Al", 0.592, 6.773, 20.749], ["Al", 2.521, 9.159, 20.415], ["Al", 4.251, 11.576, 20.431], ["Al", 0.764, 13.908, 20.596], ["Al", 2.398, 2.01, 20.707], ["Ru", 3.315, 3.152, 22.667], ["Ru", 5.1, 5.51, 22.693], ["Ru", 1.584, 8.0, 22.646], ["Ru", 3.397, 10.327, 22.573], ["Ru", 5.096, 12.757, 22.596], ["Ru", 1.56, 0.756, 22.637], ["Al", 2.437, 5.562, 22.768], ["Al", 4.199, 7.902, 22.75], ["Al", 0.746, 10.406, 22.741], ["Al", 2.472, 12.741, 22.661], ["Al", 4.214, 0.763, 22.757], ["Al", 0.682, 3.139, 22.711], ["Ru", 1.574, 4.342, 24.803], ["Ru", 3.344, 6.749, 24.815], ["Ru", 5.128, 9.152, 24.795], ["Ru", 1.6, 11.556, 24.792], ["Ru", 3.323, 13.931, 24.788], ["Ru", 5.098, 1.955, 24.796], ["Al", 0.712, 6.758, 24.78], ["Al", 2.488, 9.159, 24.771], ["Al", 4.24, 11.543, 24.75], ["Al", 0.675, 13.936, 24.768], ["Al", 2.451, 1.938, 24.79], ["Al", 4.214, 4.345, 24.806]]}, "run_times": ["r²SCAN relaxation of a bulk crystal, in our DFT code, 2 runs (2 atoms): 5 to 8 s each on 8 vCPUs (AMD EPYC).", "r²SCAN relaxation of a bulk crystal, in our DFT code (2 atoms): 8 s on 16 vCPUs (AMD EPYC).", "r²SCAN relaxation of the bulk crystals on their common plane lattice, in our DFT code (2 atoms): 85 s on 16 vCPUs (Intel Xeon).", "search for the stack's forms with the learned potentials PET-MAD-XS and PET-MAD, 2 runs (150 atoms): 749 to 858 s each on 16 vCPUs (AMD EPYC, Intel Xeon).", "r²SCAN relaxation of the stack, in our DFT code, 6 runs (148 to 150 atoms): 36 to 48 s each on one H100.", "r²SCAN single point of a strained bulk crystal, in our DFT code, 2 runs (2 atoms): 49 to 53 s each on 16 vCPUs (AMD EPYC, Intel Xeon).", "r²SCAN single point, in our DFT code, 3 runs (90 to 150 atoms): 71 to 189 s each on one H100.", "r²SCAN relaxation of one of the parted halves, in our DFT code, 5 runs (60 to 90 atoms): 99 to 867 s each on 16 vCPUs (AMD EPYC, Intel Xeon).", "r²SCAN single point, in our DFT code, 4 runs (60 to 90 atoms): 1,818 to 2,883 s each on 16 vCPUs (AMD EPYC, Intel Xeon).", "PBEsol relaxation of a bulk crystal, in our DFT code (2 atoms): 10 s on 8 vCPUs (AMD EPYC).", "PBEsol relaxation of a bulk crystal, in our DFT code (2 atoms): 12 s on 16 vCPUs (AMD EPYC).", "PBEsol single point, in our DFT code, 2 runs (60 atoms): 311 to 721 s each on 16 vCPUs (Intel Xeon).", "RPBE relaxation of a bulk crystal, in our DFT code (2 atoms): 10 s on 8 vCPUs (AMD EPYC).", "RPBE relaxation of a bulk crystal, in our DFT code (2 atoms): 10 s on 16 vCPUs (AMD EPYC).", "RPBE single point, in our DFT code, 2 runs (60 atoms): 609 to 749 s each on 16 vCPUs (Intel Xeon).", "PBEsol single point, in our DFT code, 3 runs (90 to 150 atoms): 28 to 30 s each on one H100.", "RPBE single point, in our DFT code, 3 runs (90 to 150 atoms): 20 to 36 s each on one H100.", "r²SCAN single point, in our DFT code, in which at least one calculation stopped for want of memory: 1,271 s on 16 vCPUs (Intel Xeon).", "PBEsol single point, in our DFT code, in which at least one calculation stopped for want of memory: 311 s on 16 vCPUs (AMD EPYC).", "RPBE single point, in our DFT code, in which at least one calculation stopped for want of memory: 333 s on 16 vCPUs (Intel Xeon).", "r²SCAN transmission in our DFT code, 2 runs (268 to 270 atoms): 164 to 452 s each on one H100.", "PBEsol transmission in our DFT code (270 atoms): 140 s on one H100.", "LAK transmission in our DFT code (270 atoms): 188 s on one H100."]}